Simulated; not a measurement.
{"formula": "Ag3InTiS4", "space_group": "P-43m", "property": "effective masses", "method": {"name": "r²SCAN+rVV10 without spin–orbit coupling or phonons, as the bare bands' conductivity masses, averaged over each edge's carriers at 300 K", "program": "The DFT code and BoltzTraP2 26.3.1", "known_error": "In our tests against HSE06 with spin–orbit coupling, r²SCAN's mean masses were 8% off for the electrons of 12 semiconductors and 13% off for the holes of nine, which were mostly too light."}, "notes": ["The distance to the next band is the least at one k-point, among the states within 0.1 eV of the edge.", "Spin–orbit coupling on its heavy atoms can change the masses markedly.", "Spin–orbit coupling splits a degenerate valence top, and in our tests on nine cubic crystals made the holes' density-of-states mass 1.8 times lighter.", "The remaining notes are on the crystal's structure and ground state.", "r²SCAN+rVV10 puts Cu's and Ag's filled d levels too high, so such a compound's gap is typically 0.6 to 1.1 eV too narrow, and can close."], "values": {"electron_mass_mₑ": 1.2, "electron_density_of_states_mass_mₑ": 2.5, "effective_density_of_conduction_states_at_300_K_per_cm3": 1e+20, "conduction_bottom_at": "X", "distance_to_the_next_conduction_band_eV": 0.42, "hole_mass_mₑ": 0.81, "hole_density_of_states_mass_mₑ": 2.1, "effective_density_of_valence_states_at_300_K_per_cm3": 7.6e+19, "valence_top_at": "R", "distance_to_the_next_valence_band_eV": 0.0}, "structure": {"cell": {"a": 6.078}, "sites": [["Ag", "3c", 0, 0.5, 0.5], ["In", "1a", 0, 0, 0], ["Ti", "1b", 0.5, 0.5, 0.5], ["S", "4e", 0.2812, 0.2812, 0.2812]], "relaxed_in": "r²SCAN+rVV10", "starting_structure": "a calculated one from the Open Quantum Materials Database"}, "ground_state": {"method": "r²SCAN+rVV10", "program": "dft", "energy_above_hull_meV_per_atom": 172, "magnetic_order": "none"}, "notes_on_the_results": {"notes": ["Three bands meet at the valence top, to within 5 meV."]}, "run_times": {"this_property": ["r²SCAN+rVV10 single point with band energies, 2 runs (9 atoms, 54 k-points): 10 s (bands at 19 k-points) and 15 s (bands at 57 k-points) on 4 vCPUs (AMD EPYC).", "r²SCAN+rVV10 single point with band energies, 4 runs (9 atoms, 54 k-points): from 9 s (bands at 106 k-points) to 18 s (bands at 320 k-points) on 16 vCPUs (AMD EPYC), summing to 56 s.", "BoltzTraP2, band interpolation and Boltzmann transport (9 atoms, 5 bands, 343 irreducible k-points): 7 s on 4 vCPUs (AMD EPYC).", "Together these used 17 vCPU-minutes."]}}